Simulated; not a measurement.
{"formula": "CoCO3", "space_group": "R-3c", "property": "relaxed structure and ground state", "method": {"name": "revPBE+D3", "program": "dft", "in_general": "The crystal is relaxed with density functional theory in a plane-wave PAW code, using revPBE+D3, with spin. That is revPBE, a GGA functional, with the D3(BJ) correction for dispersion forces. DFT starts from a learned potential's guess (PET-MAD or PET-OMat) where that lies near the starting structure, and from the starting structure too where the guess goes far. A few collinear magnetic orders are tried wherever a moment survives, and the relaxation keeps the starting symmetry unless such an order lowers it. All this is at 0 K, for perfectly ordered crystals, without zero-point energy, spin–orbit coupling or a Hubbard U."}, "caution": "Some of these results are doubtful; see the notes after them.", "structure": {"cell": {"a": 4.687, "c": 14.854}, "sites": [["Co", "6b", 0, 0, 0], ["C", "6a", 0, 0, 0.25], ["O", "18e", 0.2764, 0, 0.25]], "relaxed_in": "revPBE+D3", "starting_structure": "a measured one from the Crystallography Open Database", "before_relaxation": {"space_group": "R-3c", "cell": {"a": 4.662, "c": 14.963}, "sites": [["Co", "6b", 0, 0, 0], ["C", "6a", 0, 0, 0.25], ["O", "18e", 0.2766, 0, 0.25]]}}, "values": {"volume_Å3_per_atom": 9.42, "density_g_per_cm3": 4.19, "formation_energy_eV_per_atom": -1.053, "band_gap_eV": 0.58, "least_direct_gap_eV": 0.73, "magnetic_order": "antiferromagnetic", "net_spin_moment_μB_per_formula_unit": 0.0, "largest_atomic_spin_moment_μB": 2.49}, "measured": ["Measured at an unlisted temperature: a = 4.662 Å and c = 14.963 Å (Pertlik, Acta Crystallographica C, 1986; COD 9007713). The relaxed volume is 0.3% larger. In the measured cell, the relaxed fractional coordinates put every atom within 0.01 Å of its measured place."], "notes_on_the_results": {"notes": ["Relaxed CoCO₃: space group R-3c, 10 atoms in the primitive cell, 9.42 Å³ per atom, 4.19 g/cm³", "Neighbours: Co has 6 O at 2.11 Å [CoO₆ octahedron]. C has 3 O at 1.30 Å. O has 1 C at 1.30 Å and 2 Co at 2.11 Å. The shortest Co–Co distance is 3.67 Å.", "Formation energy: −1.053 eV per atom, from ferromagnetic hcp Co (space group P6_3/mmc), graphite (space group P6_3/mmc) and O₂ molecules.", "D3's coefficients for Co aren't steady in this crystal. As its lengths go from 85% to 102%, their change moves D3's energy by 40 meV per atom, by the program s-dftd3. In our tests of HSE06+D3, crystals in which it moved by over 8 meV per atom typically came out 2% larger in volume than in r²SCAN+rVV10, and others 3% smaller. So this cell and its energy may be false.", "Magnetism: antiferromagnetic, with no net moment. Spins are opposed in all of the Co–Co pairs at 3.67 Å and in none at 4.69 Å. The spins form alternating (001) layers, 2.5 Å apart. The moments within atomic spheres, whose radii are about 0.4 of each atom's shortest bond and so grow with it, are Co ±2.49 μB.", "This is the lowest state found from seven collinear starts. On the structure relaxed from parallel spins, rougher runs with fewer k-points give the states these energies in meV per Co, by the share of Co–Co pairs that are opposed: this order (all at 3.67 Å and none at 4.69 Å), −21; 1/3 at 3.67 Å and 2/3 at 4.69 Å, −12.7; 2/3 at 3.67 Å and 2/3 at 4.69 Å, −12.6; half at 3.67 Å and 2/3 at 4.69 Å, −12.6; parallel, 0. With the full k-points, and relaxed only where that promised a gain, this state lies 21 meV per Co below parallel spins. Relaxing this order promised next to no gain, so its structure is the one to which the parallel start relaxed. The list leaves out further states, from −11.1 up.", "Band gap (revPBE+D3): 0.58 eV, indirect, from the zone-boundary point k = (0, 0.5, 1) to the zone-boundary point k = (0, 0, 1.5). The least direct gap is 0.73 eV, at the zone-boundary point k = (0, 0, 1.5). Here k is in the reciprocal axes of the conventional cell."], "on_the_method": {"caveats": ["D3's coefficients for Co aren't steady in this crystal. As its lengths go from 85% to 102%, their change moves D3's energy by 40 meV per atom, by the program s-dftd3. In our tests of HSE06+D3, crystals in which it moved by over 8 meV per atom typically came out 2% larger in volume than in r²SCAN+rVV10, and others 3% smaller. So this cell and its energy may be false.", "D3's coefficients change steeply with this crystal's size, which may have given it a false cell, energy, modulus or magnetic order."]}}, "run_times": {"this_calculation": ["revPBE+D3 single point, 12 runs: from 3 s (10 atoms, 108 k-points, spin-polarised) to 29 s (10 atoms, 448 k-points, spin-polarised) on 4 vCPUs, summing to 2.2 min.", "revPBE+D3 relaxation (10 atoms, 200 k-points, spin-polarised, 5 steps): 19 s on 4 vCPUs (AMD EPYC).", "revPBE+D3 single point with band energies (10 atoms, 448 k-points, bands at 271 k-points, spin-polarised): 9 s on 16 vCPUs (AMD EPYC).", "revPBE+D3 single point with band energies (10 atoms, 448 k-points, bands at 13 k-points, spin-polarised): 27 s on 4 vCPUs (Intel Xeon).", "s-dftd3, D3 dispersion energies at several volumes (10 atoms): 1 s on 4 vCPUs (AMD EPYC).", "Together these used 14 vCPU-minutes."]}}